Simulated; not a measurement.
{"formula": "KBa3RhO6", "space_group": "R-3c", "property": "relaxed structure and formation energy", "method": {"name": "r²SCAN", "program": "dft", "known_error": "On oxides and halides in our tests, it missed measured formation enthalpies by 0.07 eV per atom and volumes by 1% on average. Its competing phases and elements may have used any of our builds. Put on one zero, their energies agreed within 0.13 meV per atom in nine of ten, but about one magnetic run in fifty ended in another state."}, "notes": ["A learned potential took the relaxation's first steps, and DFT finished it. No distortion of lower symmetry was looked for, except any that an order of spins or orbitals brings, so the crystal may be unstable against one.", "The hull is built from a list of measured and predicted phases of these elements, in the same method. Most of those were relaxed by a learned potential and then loosely by DFT, which in a few left the potential's cell as it was.", "In our tests the cohesive energies of 22 transition metals missed by 0.4 eV per atom on average, and a compound carries its elements' errors in proportion.", "The formation energy is relative to bcc K, bcc Ba, fcc Rh and O₂ molecules.", "Our list of phases has no other structure of this formula, so none was compared.", "The calculation leaves out spin–orbit coupling, which is strong on Rh, and can change or remove the moments, and with them the order and any gap.", "r²SCAN can choose the wrong magnetic order, or give one to a crystal that really has none."], "caution": "Some of these results are doubtful; see the notes after them.", "structure": {"cell": {"a": 10.055, "c": 12.673}, "sites": [["K", "6a", 0, 0, 0.25], ["Ba", "18e", 0.3613, 0, 0.25], ["Rh", "6b", 0, 0, 0], ["O", "36f", 0.019, 0.1726, 0.4097]], "relaxed_in": "r²SCAN", "before_relaxation": {"source": "a guess, made by putting other elements into another crystal's structure, and relaxing or resizing it with learned potentials", "space_group": "R-3c", "cell": {"a": 10.011, "c": 12.662}, "sites": [["K", "6a", 0, 0, 0.25], ["Ba", "18e", 0.3604, 0, 0.25], ["Rh", "6b", 0, 0, 0], ["O", "36f", 0.0192, 0.1734, 0.409]]}}, "values": {"formation_energy_eV_per_atom": -2.153, "energy_above_hull_meV_per_atom": 0, "cohesive_energy_eV_per_atom": 4.83, "band_gap_eV": 0.07, "gap_is_direct": false, "least_direct_gap_eV": 0.16, "density_g_per_cm3": 5.84, "volume_Å3_per_atom": 16.81, "magnetic_order": "ferromagnetic", "kind_of_order_is_decided_in_this_method": false, "net_moment_μB_per_formula_unit": 2.0, "dimensions_of_bonding": 3, "is_polar": false, "nearest_neighbours_Å": {"Rh–O": 2.01, "K–O": 2.61, "Ba–O": 2.71}, "neighbours": {"K": "6 O at 2.61 Å", "Ba": "8 O at 2.71 to 2.85 Å", "Rh": "6 O at 2.01 Å [RhO₆ octahedron]", "O": "1 Rh at 2.01 Å, 1 K at 2.61 Å and 4 Ba at 2.71 to 2.85 Å"}, "shortest_distances_of_other_pairs_Å": {"K–Rh": 3.17, "Ba–Rh": 3.39, "K–Ba": 3.63, "Ba–Ba": 3.85}, "lowest_mixture_of_other_formulas": [{"formula": "Ba5Rh2O9", "space_group": "P321", "share_of_atoms": 0.485, "formation_energy_eV_per_atom": -2.247, "structure_is_by_analogy": true}, {"formula": "Ba4RhO6", "space_group": "R-3c", "share_of_atoms": 0.333, "formation_energy_eV_per_atom": -2.388, "structure_is_by_analogy": true}, {"formula": "K2O2", "space_group": "Cmce", "share_of_atoms": 0.182, "formation_energy_eV_per_atom": -1.18, "structure_is_from": "the Materials Project"}], "energy_above_that_mixture_meV_per_atom": -53}, "notes_on_the_results": {"notes": ["Through its 8 O, Ba shares faces with 4 Ba and 2 Rh, edges with 4 Ba, and corners with 4 Ba and 2 Rh. Through its 6 O, Rh shares faces with 6 Ba, and corners with 6 Ba. That count leaves out K.", "The relaxed crystal is itself among the listed phases, one built by analogy with a form of NaBa₃RhO₆.", "The magnetic order is undecided, since the lowest states are too close to rank with confidence.", "A distortion to a lower symmetry strains the crystal by up to 0.3% and shifts atoms by up to 0.06 Å, which is averaged out in the structure that is given. Before that averaging, Rh has 6 O (2 at 1.96 and 4 at 2.03 Å).", "The band gap is indirect, from a point near k = (0.27, 0.27, 0) to Γ. Both edges of the gap belong to the minority spin. The least direct gap within one spin lies at a point near k = (0.33, 0.33, 0). Here k is in the reciprocal axes of the conventional cell.", "Without a U, the gap in r²SCAN of a compound with moments on an open d shell can be several times too narrow."]}, "run_times": {"relaxation_and_ground_state": ["The learned potential PET-MAD, first guess at the structure, which DFT may not use (22 atoms): 14 s on 4 vCPUs (Intel Xeon).", "r²SCAN single point, 3 runs (22 atoms): from 25 s (108 k-points, light settings) to 37 s (54 k-points, spin-polarised, light settings) on 4 vCPUs (Intel Xeon), summing to 91 s.", "r²SCAN single point, 18 runs (spin-polarised): from 6 s (22 atoms, 100 k-points, light settings) to 2.9 min (88 atoms, 32 k-points, light settings) on 16 vCPUs, summing to 12 min.", "r²SCAN relaxation, 3 runs (spin-polarised): from 20 s (22 atoms, 108 k-points, 6 steps) to 66 s (44 atoms, 24 k-points, 10 steps) on 16 vCPUs, summing to 1.9 min.", "r²SCAN single point (22 atoms, 108 k-points, spin-polarised, light settings): 20 s on 16 vCPUs (Intel Xeon).", "r²SCAN single point with band energies, 2 runs (22 atoms, 250 k-points, spin-polarised): 35 s (bands at 188 k-points) and 82 s (bands at 34 k-points) on 16 vCPUs.", "Together these used 4.5 vCPU-hours."]}}